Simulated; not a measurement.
{"material": "amorphous As₂₀Se₈₀", "family": "infrared chalcogenide glasses", "design": {"base": "Se", "second": "As", "second_percent": 20, "third": null, "third_percent": 0, "fourth": null, "fourth_percent": 0}, "nominal_atomic_percent": {"As": 20.0, "Se": 80.0}, "method": "One cell of this glass, which learned potentials quenched from the melt and DFT then relaxed. One cell's values scatter about the glass's. The melts were cooled under a load, which was chosen to bring six trial glasses near their measured densities. So fast a quench leaves more disorder than a real glass has, and the composition may really crystallise or unmix. VASP then calculated the cells in r²SCAN+rVV10 at one k-point, without spin. A cell counts as relaxed if no force is over 0.15 eV/Å. A learned potential proposes how the ions follow a strain or a field, and directions in which it slides are pinned. That can leave one cell's modulus a fifth too high. The moduli are Voigt's averages, an upper bound. Neighbours are counted within 0.4 Å of the sum of their covalent radii but not across four-membered rings, and their means are over the atoms. The mean bond length averages each kind of bond's median. The formation energy is from the elements' crystals and molecules, whose runs had their own cutoff and k-meshes, with no correction. The electrons' responses are plain r²SCAN's. The spectrum is of independent electrons on a finer mesh, with the empty bands raised by HSE06's shift. Tauc's line is fitted where α is 100,000 to 400,000 per cm. The index is at 1550 nm, from that spectrum alone. The index leaves out the defects' absorption, below the Tauc gap or under 0.25 eV in r²SCAN. A nearly gapless cell's index can be a fifth from the others'.", "check_against_measurements": {"summary": "Against measurements on chalcogenide films and glasses, this method's mean error, and its root-mean-square error in a change, were: density 3% low and 4% (32 cases, and 1 with no value); Young's modulus 14% low and 20% (32 cases); index 7% high and 11% (18 cases); dielectric constant κ 4% high and 24% (8 cases, and 2 with no value); Tauc gap 22% low and 29% (27 cases). Over amorphous materials of all sorts, they were 1% high and 2% for 50 bond lengths, and 1% high and 13% for 53 coordination numbers. Between like materials the Tauc gap did no better than predicting no change. There were too few cases to judge dielectric constant κ. No formation energy or thermal conductivity was compared.", "properties": {"density": {"bar": "met", "least_change_taken_as_resolved": "10%"}, "Young's modulus": {"bar": "missed, with an error in a change of 20%, against a bar of 13% and 44% for predicting no change", "least_change_taken_as_resolved": "22%"}, "refractive index": {"bar": "missed, with an error in a change of 11%, against a bar of 3.5% and 22% for predicting no change", "least_change_taken_as_resolved": "13%"}, "mean bond length": {"bar": "missed, with an error in a change of 2.7% among films, against a bar of 2% and 22% for predicting no change", "least_change_taken_as_resolved": "4%"}, "mean coordination number": {"bar": "missed, with an error in a change of 13% (15% among films), against a bar of 10% and 69% for predicting no change", "least_change_taken_as_resolved": "17%"}}, "failed": {"Tauc gap, between like materials": "an error in a change of 29%, against a bar of 9% and 24% for predicting no change"}}, "atoms_in_the_cell": {"As": 20, "Se": 80}, "density_g_per_cm3": 4.216, "youngs_modulus_gpa": 11.369, "mean_coordination": 2.2, "mean_bond_length_angstrom": 2.393, "formation_energy_ev_per_atom": 0.027, "bulk_modulus_gpa": 9.927, "shear_modulus_gpa": 4.342, "failures": [], "structure_from_the_learned_potential": {"cubic_cell_side_angstrom": 14.5, "positions_angstrom": {"As": [[11.694, 10.062, 8.419], [11.125, 6.887, 12.742], [11.342, 2.77, 5.597], [11.212, 5.392, 7.596], [13.968, 4.448, 3.336], [14.319, 7.341, 1.677], [13.483, 7.313, 9.657], [6.405, 9.403, 13.078], [2.819, 4.281, 5.292], [7.203, 5.369, 4.735], [9.698, 0.686, 3.119], [3.548, 12.817, 3.585], [8.833, 5.706, 10.076], [6.328, 1.506, 7.67], [2.906, 9.569, 4.276], [13.778, 2.264, 12.911], [0.582, 1.674, 5.46], [4.169, 13.952, 6.462], [14.325, 10.775, 6.054], [1.221, 3.059, 10.515]], "Se": [[13.185, 6.77, 7.348], [8.403, 10.961, 10.429], [11.415, 2.332, 9.691], [4.396, 2.794, 12.592], [7.755, 13.155, 10.877], [9.489, 2.769, 8.437], [4.762, 2.995, 4.728], [2.151, 9.734, 11.161], [13.948, 5.06, 0.995], [12.994, 12.183, 1.372], [2.345, 2.453, 6.901], [10.808, 5.091, 5.211], [8.133, 11.029, 8.052], [14.332, 6.664, 4.068], [2.466, 12.029, 11.147], [10.62, 13.734, 8.834], [6.136, 5.796, 13.492], [14.368, 12.976, 5.016], [11.548, 10.454, 12.89], [7.885, 0.21, 6.371], [12.345, 12.212, 9.314], [8.892, 7.367, 11.813], [7.853, 7.121, 3.215], [2.196, 7.509, 1.177], [14.032, 14.296, 6.932], [11.772, 1.983, 3.376], [6.903, 9.076, 7.724], [3.271, 7.409, 3.37], [5.998, 4.832, 7.891], [0.499, 7.431, 13.351], [9.212, 8.386, 4.652], [0.455, 9.844, 3.917], [8.256, 9.799, 0.101], [5.405, 13.968, 8.514], [1.725, 3.473, 3.3], [5.236, 12.196, 5.221], [10.553, 6.919, 0.606], [8.605, 3.848, 1.623], [12.407, 10.06, 0.531], [14.14, 1.486, 0.677], [7.942, 2.931, 14.084], [13.951, 9.633, 9.185], [2.653, 12.253, 7.212], [3.946, 4.757, 13.717], [5.706, 7.746, 0.216], [3.071, 9.008, 7.773], [5.661, 4.444, 3.114], [7.194, 13.692, 14.381], [0.663, 0.885, 11.478], [1.229, 13.448, 8.569], [8.143, 10.47, 4.534], [6.878, 13.383, 2.181], [3.647, 3.13, 10.396], [0.843, 4.069, 12.678], [4.934, 11.23, 13.788], [12.2, 4.397, 10.492], [8.38, 1.907, 4.777], [9.85, 14.184, 11.02], [4.965, 9.418, 9.073], [11.31, 4.483, 12.717], [8.916, 0.771, 14.028], [9.526, 6.992, 8.139], [13.657, 3.33, 6.349], [9.527, 11.478, 13.561], [5.571, 6.433, 6.176], [9.549, 11.622, 3.037], [11.979, 10.311, 6.006], [1.293, 6.572, 10.037], [10.552, 13.306, 4.349], [1.73, 13.268, 14.292], [4.773, 14.479, 2.372], [0.832, 11.936, 1.511], [3.753, 10.768, 2.345], [6.426, 5.97, 9.884], [7.52, 2.159, 9.678], [1.891, 0.853, 0.837], [4.747, 12.352, 11.748], [10.822, 4.684, 1.34], [2.421, 6.754, 7.987], [0.503, 9.696, 12.93]]}}, "structure_relaxed_by_dft": {"cubic_cell_side_angstrom": 14.548, "positions_angstrom": {"As": [[11.57, 10.165, 8.357], [11.156, 6.667, 12.71], [11.246, 2.872, 5.445], [11.033, 5.527, 7.275], [14.053, 4.473, 3.151], [0.166, 7.628, 2.171], [13.213, 7.193, 9.598], [6.426, 9.407, 13.024], [2.827, 4.304, 5.052], [7.138, 5.589, 4.982], [9.69, 0.71, 2.97], [3.621, 13.327, 3.451], [9.048, 6.03, 9.893], [6.648, 1.261, 7.563], [3.379, 9.97, 4.672], [13.7, 2.224, 12.965], [0.529, 1.73, 5.351], [4.011, 14.147, 6.636], [14.336, 10.968, 6.347], [1.18, 3.144, 10.614]], "Se": [[13.137, 6.713, 7.255], [8.471, 10.951, 10.373], [11.372, 2.31, 9.308], [4.363, 2.904, 12.759], [7.857, 13.129, 10.966], [9.327, 3.151, 8.416], [4.787, 2.952, 4.787], [2.008, 10.082, 11.04], [14.046, 5.609, 1.002], [12.823, 11.405, 1.8], [2.15, 2.715, 6.826], [10.805, 5.223, 4.886], [7.885, 11.085, 8.054], [0.225, 6.454, 4.29], [2.501, 12.337, 11.38], [10.598, 13.758, 8.735], [6.149, 5.813, 14.442], [14.505, 13.094, 5.123], [11.699, 10.084, 13.019], [8.466, 0.117, 6.407], [12.399, 12.311, 9.12], [9.314, 7.783, 11.508], [7.655, 7.208, 3.267], [2.486, 7.8, 1.391], [14.196, 14.464, 7.0], [11.839, 1.871, 3.369], [6.685, 9.116, 7.707], [3.815, 7.827, 3.974], [6.027, 4.85, 8.099], [1.639, 7.56, 13.66], [9.296, 8.47, 4.374], [0.85, 9.638, 4.668], [8.285, 9.74, 0.005], [5.441, 14.01, 8.558], [1.692, 3.29, 3.143], [5.407, 12.993, 5.068], [10.005, 6.613, 0.318], [8.707, 3.602, 1.662], [12.422, 9.424, 0.622], [14.122, 1.439, 0.687], [8.153, 2.654, 14.135], [13.697, 9.538, 9.308], [2.651, 12.272, 7.356], [4.03, 4.669, 14.224], [5.565, 8.038, 0.298], [2.819, 8.969, 7.789], [5.837, 4.398, 3.28], [7.467, 13.541, 14.35], [0.648, 0.942, 11.574], [1.333, 13.568, 8.716], [8.177, 10.542, 4.524], [6.916, 13.594, 2.086], [3.593, 3.428, 10.604], [0.607, 4.161, 12.716], [5.091, 11.309, 13.802], [12.317, 4.129, 10.416], [8.324, 1.774, 4.705], [9.962, 14.176, 10.974], [4.73, 9.33, 9.093], [10.826, 4.308, 12.281], [9.216, 0.556, 14.066], [9.384, 7.191, 7.75], [13.574, 3.404, 6.129], [9.761, 11.305, 13.567], [5.318, 6.414, 6.394], [9.349, 11.706, 2.843], [12.062, 10.283, 5.967], [1.003, 6.607, 10.076], [10.658, 13.299, 3.994], [1.277, 12.77, 14.529], [4.784, 0.132, 1.851], [0.635, 11.538, 1.91], [3.764, 11.108, 2.522], [6.635, 6.067, 10.005], [7.619, 2.051, 9.613], [1.689, 0.413, 0.689], [4.824, 12.469, 11.786], [10.813, 4.664, 1.376], [2.187, 6.718, 8.056], [0.635, 9.521, 12.905]]}}, "run_times": ["melt and quench on a learned NEP in LAMMPS, and an anneal on PET-MAD-S 1.6, 6 runs (100 atoms): 1,060 to 1,112 s each on 4 vCPUs (AMD EPYC).", "r²SCAN+rVV10 relaxation in VASP, 6 runs (100 atoms): 702 to 1,807 s each on 16 vCPUs (AMD EPYC).", "r²SCAN response to a field in VASP, 4 runs (100 atoms): 1,516 to 2,771 s each on 16 vCPUs (AMD EPYC).", "r²SCAN+rVV10 force constants in VASP, 4 runs (100 atoms): 641 to 797 s each on 16 vCPUs (AMD EPYC, Intel Xeon).", "r²SCAN+rVV10 elastic constants in VASP, 6 runs (100 atoms): 670 to 1,295 s each on 16 vCPUs (AMD EPYC, Intel Xeon).", "HSE06 levels in VASP, 4 runs (100 atoms): 217 to 262 s each on 16 vCPUs (AMD EPYC).", "r²SCAN optical spectrum in VASP, 4 runs (100 atoms): 428 to 888 s each on 16 vCPUs (AMD EPYC)."]}